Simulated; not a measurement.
{"formula": "YCo3B2", "space_group": "P6/mmm", "property": "relaxed structure and ground state", "method": {"name": "r²SCAN+D3", "program": "dft", "in_general": "The crystal is relaxed with density functional theory in a plane-wave PAW code, using r²SCAN+D3, with spin. That is r²SCAN, a meta-GGA functional, with the D3(BJ) correction for dispersion forces. DFT starts from a learned potential's guess (PET-MAD or PET-OMat) where that lies near the starting structure, and from the starting structure too where the guess goes far. A few collinear magnetic orders are tried wherever a moment survives, and the relaxation keeps the starting symmetry unless such an order lowers it. All this is at 0 K, for perfectly ordered crystals, without zero-point energy, spin–orbit coupling or a Hubbard U. D3 adds an attraction between pairs of atoms, whose strength goes by their elements and their numbers of neighbours. It is used with Becke–Johnson damping and without its three-body term. D4 has one, but its pair terms differ too, since they depend on charges and have other fitted numbers. In the binding between layers, chains or molecules, that difference outweighed the triples in about half of 38 crystals that we compared. For some elements the pairs' strength can change abruptly with the number of neighbours, which put steps of up to 75 meV per atom in the energies of their measured crystals as we scaled the cells. Such steps turned up with Cr, Mn, Fe, Co, Ni, Ge, Mo, Tc, Ru, Pd, In, Sn, W, Re, Tl and Pb, though seldom with some of them.", "caveats": ["In our tests, without D3, r²SCAN made most magnetic metals' net moments too large, a few by over half. A weak moment can be several times too large, and even a large one may not be real.", "r²SCAN puts the magnetic metals Cr, Fe and Co too low in energy beside many of their compounds, so one that has been made can seem unstable, most of all where that element is among its competing phases. In our tests, the formation energies of CoSb, Co₂P, Zr₂Co, HfCo₂, FeGe, FeSi and Cr₃Si lay about 0.1 to 0.2 eV per atom above measured ones, but those of Pt's alloys with Cr or Fe (CrPt₃, FePt, FePt₃ and Fe₃Pt) lay about as far below."]}, "notes": ["r²SCAN puts the magnetic metals Cr, Fe and Co too low in energy beside many of their compounds, so one that has been made can seem unstable, most of all where that element is among its competing phases. In our tests, the formation energies of CoSb, Co₂P, Zr₂Co, HfCo₂, FeGe, FeSi and Cr₃Si lay about 0.1 to 0.2 eV per atom above measured ones, but those of Pt's alloys with Cr or Fe (CrPt₃, FePt, FePt₃ and Fe₃Pt) lay about as far below.", "In our tests, without D3, r²SCAN made most magnetic metals' net moments too large, a few by over half. A weak moment can be several times too large, and even a large one may not be real.", "The dispersion term of r²SCAN+D3 can change abruptly with an atom's number of neighbours. As we scaled measured crystals' cells, this put steps of up to 15 meV per atom in the energies of some with Co. We didn't check this crystal or its elements' references for such a step. One could make its cell and energy wrong."], "values": {"volume_Å3_per_atom": 10.61, "density_g_per_cm3": 7.49, "formation_energy_eV_per_atom": -0.429, "band_gap_eV": 0.0, "magnetic_order": "antiferromagnetic", "net_spin_moment_μB_per_formula_unit": 0.0, "largest_atomic_spin_moment_μB": 0.6}, "structure": {"cell": {"a": 5.011, "c": 2.928}, "sites": [["Y", "1a", 0, 0, 0], ["Co", "3g", 0.5, 0, 0.5], ["B", "2c", "1/3", "2/3", 0]], "relaxed_in": "r²SCAN+D3", "starting_structure": "a measured one from the Crystallography Open Database", "before_relaxation": {"space_group": "P6/mmm", "cell": {"a": 5.051, "c": 3.035}, "sites": [["Y", "1a", 0, 0, 0], ["Co", "3g", 0.5, 0, 0.5], ["B", "2c", "1/3", "2/3", 0]]}}, "measured": ["Measured at an unlisted temperature: a = 5.051 Å and c = 3.035 Å (Ido et al., Journal of Applied Physics, 1994; COD 1510628). The relaxed volume is 5.0% smaller."], "notes_on_the_results": {"notes": ["Relaxed YCo₃B₂: space group P6/mmm, 6 atoms in the primitive cell, 10.61 Å³ per atom, 7.49 g/cm³", "Neighbours: Y has 6 B at 2.89 Å, 12 Co at 2.90 Å and 2 Y at 2.93 Å. Co has 4 B at 2.06 Å, 4 Co at 2.51 Å and 4 Y at 2.90 Å. B has 6 Co at 2.06 Å and 3 Y at 2.89 Å [BCo₆Y₃ tricapped trigonal prism].", "Formation energy: −0.429 eV per atom, from hcp Y (space group P6_3/mmc, ferromagnetic in r²SCAN+D3, unlike the real metal; the moments lower it by about 40 meV per atom), ferromagnetic fcc Co (space group Fm-3m; r²SCAN+D3 puts this form 24 meV per atom lower than hcp Co) and α-rhombohedral B (space group R-3m).", "Magnetism: antiferromagnetic, with no net moment. Spins are opposed in 2/3 of the Co–Co pairs at 2.51 Å and in none at 2.93 Å. The spins form (110) layers 1.3 Å apart, two up and two down. The moments within atomic spheres, whose radii are about 0.4 of each atom's shortest bond and so grow with it, are Co ±0.60 and ±0.55 μB.", "This is the lowest state found from seven collinear starts. On the structure relaxed from parallel spins, rougher runs with fewer k-points give the states these energies in meV per Co, by the share of Co–Co pairs that are opposed: this order (2/3 at 2.50 Å and 1/3 at 4.34 Å), −14.6; 2/3 at 2.50 Å and 2/3 at 4.34 Å, −8.9; parallel (0.4 μB on Co), 0; no moments, +18.0. With each relaxed and with the full k-points, this state lies 15.1 meV per Co below parallel spins.", "Band gap (r²SCAN+D3): none, so it is a metal. The density of states at the Fermi level, averaged over about 0.1 eV, is 0.31 per eV per atom."]}, "run_times": {"this_calculation": ["r²SCAN+D3 single point, 8 runs: from 4 s (6 atoms, 588 k-points, light settings) to 28 s (12 atoms, 288 k-points, spin-polarised, light settings) on 4 vCPUs (AMD EPYC), summing to 89 s.", "r²SCAN+D3 single point (12 atoms, 850 k-points, spin-polarised): 14 s on 16 vCPUs (AMD EPYC).", "r²SCAN+D3 relaxation (6 atoms, 768 k-points, spin-polarised, 6 steps): 12 s on 4 vCPUs (AMD EPYC).", "r²SCAN+D3 relaxation (12 atoms, 850 k-points, spin-polarised, 4 steps): 21 s on 16 vCPUs (AMD EPYC).", "r²SCAN+D3 single point, 3 runs (12 atoms, spin-polarised, light settings): from 34 s (294 k-points) to 59 s (288 k-points) on 4 vCPUs, summing to 2.1 min.", "r²SCAN+D3 single point with band energies (12 atoms, 850 k-points, bands at 308 k-points, spin-polarised): 24 s on 16 vCPUs (AMD EPYC).", "s-dftd3, D3 dispersion energies at several volumes (6 atoms): 1 s on 4 vCPUs (Intel Xeon).", "Together these used 31 vCPU-minutes."]}}